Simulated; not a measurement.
{"formula": "Rb2CoMnBr6", "space_group": "P-1", "property": "refractive index and optical absorption", "method": {"name": "r²SCAN+U+rVV10 by independent particles, moved to HSE06's gap, without excitons, local fields, phonons or spin–orbit coupling", "program": "dft", "known_error": "We have no test on magnets, and in our tests on 54 other crystals with direct gaps over 1.2 eV, it missed the refractive index measured below the gap by 3% on average."}, "notes": ["In a magnet one shift for all transitions is crude, and those within an ion's own shell, which colour many such crystals, are missing.", "The onsets share the error of HSE06's gap. In our tests on 44 magnetic insulators of 3d metals, HSE06 missed the measured gap, mostly an edge of absorption, by 0.7 eV on average, and was usually too wide.", "Coordinates of k are in the reciprocal axes of the conventional cell.", "The remaining notes are on the crystal's structure and ground state.", "The crystal's structure is within 0.1 Å of space group I4/m.", "In our tests on five chlorides and bromides, the gap in r²SCAN with a U was up to 1.5 eV too narrow.", "r²SCAN+U+rVV10 can choose the wrong magnetic order, or give one to a crystal that really has none."], "caution": "The crystal's structure or ground state is in some doubt; see the notes after the results.", "structure": {"cell": {"a": 7.329, "b": 7.352, "c": 7.422, "alpha": 119.6, "beta": 119.2, "gamma": 90.04}, "sites": [["Rb", "2i", 0.2497, 0.7504, 0.5005], ["Co", "1a", 0, 0, 0], ["Mn", "1e", 0.5, 0.5, 0], ["Br", "2i", 0.2072, 0.2815, 0.9957], ["Br", "2i", 0.2476, 0.2528, 0.4942], ["Br", "2i", 0.2863, 0.7927, 0.0069]], "relaxed_in": "r²SCAN+U+rVV10 (U = 2.3 eV on Co and 1.7 eV on Mn)", "starting_structure": "a calculated one from the Alexandria database"}, "values": {"refractive_index_at_long_wavelengths": 1.91, "electronic_permittivity": 3.63, "refractive_index_at_589_nm": 1.96, "birefringence_at_long_wavelengths": 0.005, "birefringence_at_589_nm": 0.009, "abbe_number": 20, "onset_of_direct_absorption_at_1_per_μm_eV": 3.57, "onset_above_band_gap_eV": 0.25, "onset_of_direct_absorption_at_10_per_μm_eV": 3.97, "direct_absorption_at_589_nm_per_μm": 0, "efficiency_of_an_ideal_solar_cell_0.5_μm_thick_by_direct_absorption_percent": 1.0}, "ground_state": {"method": "r²SCAN+U+rVV10", "program": "dft", "energy_above_hull_meV_per_atom": 27, "magnetic_order": "ferrimagnetic"}, "notes_on_the_results": {"notes": ["Every transition is moved up by 0.89 eV, which makes the least direct gap 3.47 eV, as in HSE06. The band gap in HSE06 is 3.32 eV, and without phonons nothing is absorbed between the two.", "The transition across r²SCAN+U+rVV10's least direct gap, at the zone-boundary point k = (0.5, 0.5, −0.5), is forbidden or nearly so: its Kane energy 2|p|²/m is under 0.01 eV. The first transition at that point whose mean Kane energy is 1 eV or more lies 1.88 eV higher.", "The polarisations' onsets lie close together: their spread, from where one reaches 1 per μm to where all do, is 0.07 eV.", "Up to 10 eV, the mean ε₂, smoothed by 0.1 eV, has peaks of 2.3 at 4.2 eV, 2.6 at 5.5 eV and 5.5 at 9.2 eV.", "The remaining notes are on the crystal's structure and ground state.", "The crystal's relaxation moved far from the starting structure.", "The crystal's relaxation began in space group P1 with 10 atoms in the primitive cell, and ended within 0.03 Å of the higher symmetry of space group P-1."]}, "run_times": {"this_property": ["HSE06 single point with band energies (10 atoms, 3×3×3 k-mesh, bands at 7 k-points, spin-polarised): 2.1 min on 16 vCPUs (AMD EPYC).", "r²SCAN+U+rVV10 single point with independent-particle optics (10 atoms, 5×5×5 k-mesh, 109 bands, k·p interpolation between the k-points, spin-polarised): 2.0 min on 16 vCPUs (Intel Xeon).", "r²SCAN+U+rVV10 single point with independent-particle optics (10 atoms, 5×5×5 k-mesh, 1 k-point for the optics, 32 empty bands, spin-polarised): 2.9 min on 16 vCPUs (Intel Xeon).", "Together these used 1.9 vCPU-hours."]}}